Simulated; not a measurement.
{"material": "amorphous Al₅₆Zr₃₉Ta₅ oxide", "nominal_atomic_percent": {"Al": 20.4, "O": 63.57, "Ta": 1.82, "Zr": 14.21}, "how_its_cells_were_made": "The learned potential PET-MAD-S 1.6 cooled 6 melts of about 99 atoms (starting temperature 3200 to 4200 K) at 69 to 91 K/ps, with its pressure corrected to DFT's, to 45% of their starting temperature, and then to 300 K in a few ps. VASP, in r²SCAN+rVV10 without spin, then relaxed each glass's atoms and volume at 0 K. Springs kept the hot anions from pairing. So fast a quench leaves more disorder than a real glass has, and the composition may really crystallise or unmix.", "cell": "Number 5 of 6. One cell's values scatter about the glass's.", "atoms_in_the_cell": {"Al": 20, "O": 63, "Ta": 2, "Zr": 14}, "structure": {"method": "A learned potential's quench, last relaxed in r²SCAN+rVV10 by our DFT code.", "cubic_cell_side_angstrom": 10.494, "positions_angstrom": {"Al": [[5.58, 8.46, 9.31], [2.06, 0.81, 8.09], [10.49, 5.63, 0.8], [9.48, 0.87, 6.76], [1.07, 8.46, 4.6], [1.2, 8.9, 7.69], [8.6, 8.96, 4.49], [9.14, 1.27, 0.68], [6.94, 7.48, 6.54], [6.36, 7.2, 3.3], [4.35, 0.52, 10.08], [7.14, 1.01, 8.82], [5.41, 9.98, 3.89], [3.19, 0.08, 5.45], [5.79, 1.84, 1.47], [2.71, 5.92, 7.71], [3.06, 0.42, 2.38], [3.55, 7.78, 2.64], [4.6, 5.64, 5.18], [4.11, 8.37, 6.68]], "O": [[1.67, 1.5, 2.29], [10.32, 7.94, 8.41], [9.43, 2.51, 3.35], [0.49, 0.09, 7.26], [9.39, 10.04, 0.09], [0.84, 2.77, 5.0], [0.63, 4.74, 2.21], [3.95, 0.62, 3.87], [3.53, 1.49, 8.93], [8.36, 5.01, 6.19], [2.86, 1.5, 6.44], [7.41, 2.52, 4.83], [2.16, 7.44, 3.72], [2.99, 4.08, 2.45], [1.13, 5.17, 7.32], [4.21, 6.1, 3.45], [6.45, 4.65, 8.09], [7.72, 2.09, 1.61], [0.91, 4.62, 10.16], [3.57, 4.33, 7.86], [5.71, 6.86, 9.91], [1.15, 2.45, 8.21], [5.62, 8.28, 7.51], [6.22, 0.61, 2.68], [9.25, 5.13, 8.6], [3.33, 6.8, 1.14], [7.12, 10.04, 4.57], [4.19, 9.28, 9.97], [1.66, 10.14, 4.58], [6.19, 4.32, 0.04], [9.3, 0.26, 2.4], [4.55, 9.38, 5.35], [5.62, 3.4, 2.31], [2.82, 9.53, 7.06], [8.26, 0.05, 7.71], [3.71, 6.68, 6.41], [6.74, 9.79, 9.46], [5.16, 8.49, 2.92], [2.71, 9.27, 1.87], [9.12, 2.64, 6.89], [8.3, 7.66, 0.13], [7.85, 8.12, 3.01], [5.85, 1.59, 10.12], [3.02, 4.56, 5.18], [0.4, 7.39, 0.92], [7.83, 7.15, 8.05], [3.61, 3.85, 0.03], [6.29, 2.13, 7.66], [8.5, 1.94, 9.57], [4.09, 1.15, 1.2], [10.15, 8.64, 3.63], [8.81, 5.04, 0.64], [6.39, 5.96, 2.05], [9.32, 0.37, 5.01], [8.39, 5.02, 3.54], [0.27, 5.55, 4.92], [2.48, 7.31, 8.72], [8.54, 7.92, 5.87], [5.62, 4.26, 5.6], [6.1, 6.85, 5.09], [1.67, 9.86, 9.33], [0.04, 2.33, 0.41], [0.86, 7.88, 6.22]], "Ta": [[7.86, 1.18, 3.59], [7.02, 3.61, 6.57]], "Zr": [[9.32, 8.6, 1.63], [2.15, 3.36, 6.56], [0.44, 1.17, 3.81], [7.41, 5.85, 9.68], [7.54, 4.23, 2.03], [9.89, 6.41, 6.98], [8.68, 8.94, 9.0], [1.97, 5.39, 3.68], [10.03, 3.33, 9.05], [4.97, 3.39, 9.05], [1.81, 3.32, 1.0], [4.57, 5.06, 1.46], [9.51, 4.01, 4.78], [2.29, 8.3, 10.47]]}}, "density": {"method": "The volume that VASP's r²SCAN+rVV10 gave after the learned potential's quench.", "known_error": "It was 4% from the measured density (root mean square) in 45 oxide glasses and dense films.", "g_per_cm3": 4.58}, "thermal_conductivity": {"method": "Calculated by the harmonic theory of Allen and Feldman, in r²SCAN+rVV10 without spin, by our plane-wave PAW DFT code. That relaxed the cell's atoms again at its volume, to 0.003 eV/Å, and found its force constants by perturbation theory, at 500 eV and Γ. They were interpolated to 4×4×4 wavevectors, with the long-ranged forces of the Born charges. A mode's diffusivity sums its couplings to the others by the heat flux, and we gave that sum's delta function a Gaussian's standard deviation of 1.4 meV, which is four spacings of the lower half of the modes. The modes have Bose–Einstein statistics, and the structure is frozen at every temperature. Anharmonicity, the long free paths of sound waves, any electrons' heat and a film's interfaces are left out.", "known_error": "It usually reads low, and it failed its check on films. For about 55 bulk oxide glasses at room temperature, it gave a median 0.8 of the measured value, and 0.65 to 1.1 for eight in ten. About a quarter of those were measured as diffusivities, which we multiplied by our own heat capacities. For 19 oxide and nitride films the median was 0.8 too, but that range was 0.5 to 1.6, and it predicted the changes between one laboratory's films no better than assuming none. In–Zn and In–Ga–Zn oxides read 0.45 to 0.75, and no oxide of Hf or Zr could be checked. Other temperatures are nearly unchecked, and the cold values can be much lower still, as Si₃N₄'s was at 100 K.", "at_300_k_w_per_m_k": 1.09, "along_x_y_and_z_at_300_k_w_per_m_k": [1.17, 1.03, 1.08], "by_temperature_w_per_m_k": {"100 K": 0.468, "150 K": 0.697, "200 K": 0.87, "250 K": 0.998, "300 K": 1.09, "400 K": 1.21, "500 K": 1.28, "600 K": 1.32}}, "dielectric_response": {"method": "Perturbation theory in r²SCAN+rVV10 by our DFT code, on a shifted 2×2×2 mesh, with the ions' part from the harmonic modes at Γ. One soft mode can dominate that part in a cell.", "known_error": "These weren't themselves checked against measurements. In 356 oxide cells both constants were a median 2% above those of a method in VASP, whose static constant erred by about 25% against measured oxides. That one was 1.6 to 1.8 times too high for five of nine films with much La or Zr, and only 0.4 to 0.6 of the four highest measured constants, those of Nb₂O₅, SrTa₂O₆, LaLuO₃ and a bismuth borate.", "electronic_dielectric_constant": 3.72, "static_dielectric_constant": 14.7, "mean_born_charges_e": {"Al": 2.96, "O": -2.19, "Ta": 5.4, "Zr": 4.88}}, "run_times": ["r²SCAN+rVV10 relaxation, perturbation theory with a field and Allen–Feldman sums in our DFT code (99 atoms): 409 s on 16 vCPUs (AMD EPYC)."]}